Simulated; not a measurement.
{"formula": "CeTe3", "space_group": "Cmcm", "property": "sound speeds, the Debye temperature, and rough estimates of the thermal conductivity", "method": {"name": "Christoffel's equation for sound, starting from the crystal as relaxed in revTPSS", "program": "VASP 6.6.1", "run_in": "revTPSS", "by_quantity": ["Debye temperature, longitudinal speed of sound, transverse speed of sound: revTPSS, from the elastic constants"], "in_general": "The elastic constants, from strained cells in the ground state's own method, give the speeds and the Debye temperature. Cahill's model gives the conductivity of a glass, and Slack's formula a rough one for the crystal, with no scattering calculated and the anharmonicity guessed from Poisson's ratio. In our test on 51 measured crystals, with r²SCAN's elastic constants, Slack's was typically off by a factor of 2.6, either way. The ground state's own program gives the stresses. Our own scripts fit the elastic constants to them, and apply the published formulas.", "caveats": ["revTPSS has no long-range dispersion forces, so any speed that rests on contacts between neutral layers, chains or molecules is unsure.", "The ground state's runs didn't search the filling of the open d or f shell, so a state of lower energy, perhaps with a gap, may have been missed."]}, "notes": ["revTPSS has no long-range dispersion forces, so any speed that rests on contacts between neutral layers, chains or molecules is unsure."], "caution": "Some of these results are doubtful; see the notes after them.", "values": {"longitudinal_sound_speed_of_a_polycrystal_in_km/s": 3.04, "shear_sound_speed_of_a_polycrystal_in_km/s": 1.8, "Debye_mean_of_the_sound_speeds_in_km/s": 1.9, "highest_sound_speed_in_any_direction_in_km/s": 4.25, "lowest_sound_speed_in_any_direction_in_km/s": 1.5, "acoustic_impedance_of_a_polycrystal_in_MRayl": 21.4, "Debye_temperature_from_the_elastic_constants_in_K": 180, "least_lattice_thermal_conductivity_at_300_K_by_Cahill's_model_in_W/(m_K)": 0.37, "lattice_thermal_conductivity_at_300_K_by_Slack's_formula_in_W/(m_K)": null}, "structure": {"cell": {"a": 4.385, "b": 25.618, "c": 4.391}, "sites": [["Ce", "4c", 0, 0.1681, 0.25], ["Te", "4c", 0, 0.2963, 0.25], ["Te", "4c", 0, 0.5723, 0.25], ["Te", "4c", 0, 0.9278, 0.25]], "relaxed_in": "revTPSS", "starting_structure": "a calculated one from the Materials Project"}, "notes_on_the_results": {"notes": ["Sound, from the elastic constants by VASP's revTPSS: in a polycrystal 3.04 km/s lengthwise and 1.80 in shear, from a bulk modulus of 34.6 GPa, a shear modulus of 22.9 GPa and a density of 7.04 g/cm³. Its acoustic impedance is 21.4 MRayl.", "The three waves' speeds in km/s are 3.66, 2.66 and 1.50 along a; 2.21, 1.50 and 1.50 along b. Over all directions they range from 1.50 to 4.25.", "Debye temperature: 180 K, from a mean speed of 1.90 km/s, which is over the single crystal's directions and weights the slowest waves most.", "Cahill's model gives 0.37 W/(m K) at 300 K for the conductivity that its lattice would have as a glass, which is roughly the least that it could have.", "In revTPSS it is a metal, whose electrons carry and scatter heat, so Slack's estimate is left out.", "A strain moves atoms by up to 0.08 Å, so a constant may depend on the strain's size."]}, "run_times": {"this_calculation": ["The learned potential PET-OMat, finite-difference Hessian to precondition DFT's relaxation, 7 runs (8 atoms): 9 to 10 s each on 4 vCPUs (AMD EPYC), summing to 67 s.", "VASP, revTPSS relaxation in a fixed cell for the elastic constants, 7 runs (8 atoms, 16×16×16 k-mesh, spin-polarised): from 1.9 h (3 steps) to 6.6 h (4 steps) on 32 vCPUs (AMD EPYC), summing to 32 h.", "VASP, revTPSS single point for the elastic constants (8 atoms, 16×16×16 k-mesh, spin-polarised): 56 min on 32 vCPUs (AMD EPYC).", "Together these used 1043 vCPU-hours."]}}